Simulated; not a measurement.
{"formula": "FeBr2", "space_group": "C2/m", "property": "the electronic and static permittivities, Born charges and optical vibrations at Γ", "method": {"name": "the dielectric response, starting from the crystal as relaxed in r²SCAN+U+rVV10 (U = 2.5 eV on Fe)", "program": "our DFT code", "run_in": "PBEsol+U", "as_run": ["Perturbation theory here doesn't take r²SCAN+U+rVV10 with spin, so the crystal was relaxed again in PBEsol+U, with a U of 3.5 eV on Fe. Its cell is then 3.6% larger, and its gap on the k-mesh is 2.35 eV."], "by_quantity": ["birefringence: PBEsol+U, of the electrons alone, at long wavelengths, on the crystal relaxed again in that, with a U of 3.5 eV on Fe; in size", "electronic permittivity, static permittivity: PBEsol+U, on the crystal relaxed again in that, with a U of 3.5 eV on Fe", "refractive index: PBEsol+U, of the electrons alone, at long wavelengths, on the crystal relaxed again in that, with a U of 3.5 eV on Fe"], "in_general": "Perturbation theory gives the electronic permittivity and Born charges, without dispersion corrections. Where it can't take the ground state's functional, the crystal is relaxed in another. Harmonic vibrations give the ions' part. Against measurements, r²SCAN's electronic permittivity was typically 5% off (HSE06's 2%), at worst 31% high or 66% low, and the top frequency 3%. Across 120 crystals, r²SCAN's static permittivity was typically 4% off below 20, and 21% above. Our DFT code gives the electrons' response and force constants. A repeat uses VASP. Our own scripts take slopes where VASP gives only forces or Berry phases, impose symmetry and sum rules, find the modes, and apply Gonze and Lee's formulas.", "caveats": ["In our tests on other crystals, without a U, PBEsol's electronic permittivity was typically 10% above measurement, and more at narrow gaps."]}, "notes": ["Our DFT code calculated the response to a field and the vibrations at Γ by perturbation theory in PBEsol+U, for the relaxed crystal, in its magnetic order."], "structure": {"cell": {"a": 6.597, "b": 3.729, "c": 6.22, "beta": 90.11}, "sites": [["Fe", "2a", 0, 0, 0], ["Br", "4i", 0.3339, 0, 0.7597]], "relaxed_in": "r²SCAN+U+rVV10 (U = 2.5 eV on Fe)", "starting_structure": "a measured one from the Crystallography Open Database"}, "values": {"electronic_permittivity": 4.13, "static_permittivity": 6.9, "refractive_index": 2.032, "birefringence": 0.294, "lowest_optical_vibration_at_Γ_in_cm⁻¹": 54, "highest_vibration_at_Γ_without_the_longitudinal_shift_in_cm⁻¹": 224, "highest_vibration_at_Γ_with_the_longitudinal_shift_in_cm⁻¹": 238}, "notes_on_the_results": {"notes": ["Perturbation theory here doesn't take r²SCAN+U+rVV10 with spin, so the crystal was relaxed again in PBEsol+U, with a U of 3.5 eV on Fe. Its cell is then 3.6% larger, and its gap on the k-mesh is 2.35 eV. In our tests on other crystals, without a U, PBEsol's electronic permittivity was typically 10% above measurement, and more at narrow gaps.", "Electronic permittivity ε∞, with the ions held: 4.52 along b, and from 3.36 to 4.50 in the plane of a and c, with a mean of 4.13. Well below the gap and above the vibrations, the mean gives a refractive index of 2.032, and the birefringence is 0.294. Light that passes straight through the layers has indices of 2.121 and 2.127, which differ by 0.006.", "Born charges in e, as means over directions: Fe +2.05 (principal values +1.14, +2.42 and +2.60), Br −1.03 (principal values −1.30, −1.21 and −0.57).", "Static permittivity, with the ions free and the cell held: 8.90 along b, and from 3.75 to 8.14 in the plane of a and c, with a mean of 6.93. Of the 2.81 that the ions add to the mean, 1.46 comes from the vibration at 152 cm⁻¹ (kinetic energy 74% Fe and 26% Br) and 1.21 from that at 155 cm⁻¹ (74% Fe and 26% Br). The polar vibrations' mean frequency, weighted by what each adds and taken over inverse squares, is 155 cm⁻¹.", "Optical vibrations at Γ, without the longitudinal shift, in cm⁻¹: 54, 93, 151, 152*, 155*, 224*. Those marked * are infrared-active. The lowest one's kinetic energy is 100% Br, and the highest one's 74% Fe and 26% Br. With the field that a long polar wave brings, the highest frequency in any direction is 238 cm⁻¹."]}, "run_times": {"this_calculation": ["Our DFT code, PBEsol+U single point, 4 runs (6 atoms, spin-polarised): from 2 s (30 k-points, light settings) to 6 s (60 k-points) on 4 vCPUs (AMD EPYC), summing to 17 s.", "Our DFT code, PBEsol+U search for the lowest filling of the orbitals, 2 runs (6 atoms, 16 k-points, spin-polarised, light settings): 3 to 6 s each on 4 vCPUs (AMD EPYC).", "Our DFT code, PBEsol+U relaxation (6 atoms, 60 k-points, spin-polarised, 23 steps): 83 s on 4 vCPUs (AMD EPYC).", "Our DFT code, PBEsol+U relaxation (6 atoms, 240 k-points, spin-polarised, 2 steps): 10 s on 16 vCPUs (AMD EPYC).", "Our DFT code, PBEsol+U single point with band energies (6 atoms, 240 k-points, bands at 136 k-points, spin-polarised): 10 s on 16 vCPUs (AMD EPYC).", "Our DFT code, PBEsol+U single point with band energies (6 atoms, 240 k-points, bands at 33 k-points, spin-polarised): 9 s on 4 vCPUs (AMD EPYC).", "Our DFT code, PBEsol+U DFPT Γ-point phonons, permittivity and Born charges with their ground state (6 atoms, 98 k-points, 128-point k-mesh for the field's response in a reduced basis, spin-polarised): 99 s on 16 vCPUs (AMD EPYC).", "Together these used 40 vCPU-minutes."]}}